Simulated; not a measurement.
{"formula": "CdSe", "space_group": "F-43m", "property": "relaxed structure and ground state", "method": {"name": "vdW-DF-cx", "program": "VASP 6.6.1", "in_general": "The crystal is relaxed with density functional theory in VASP, a plane-wave PAW code, using vdW-DF-cx, a nonlocal van der Waals functional, with spin. DFT starts from a learned potential's guess (PET-MAD or PET-OMat) where that lies near the starting structure, and from the starting structure too where the guess goes far. A few collinear magnetic orders are tried wherever a moment survives, and the relaxation keeps the starting symmetry unless such an order lowers it. All this is at 0 K, for perfectly ordered crystals, without zero-point energy, spin–orbit coupling or a Hubbard U. VASP gives the energies, forces and stresses, and our own optimiser moves the atoms and the cell, with the stress corrected for the finite cutoff."}, "values": {"volume_Å3_per_atom": 28.44, "density_g_per_cm3": 5.59, "formation_energy_eV_per_atom": -0.536, "band_gap_eV": 0.47, "least_direct_gap_eV": 0.47, "magnetic_order": "none"}, "structure": {"cell": {"a": 6.105}, "sites": [["Cd", "4a", 0, 0, 0], ["Se", "4c", 0.25, 0.25, 0.25]], "relaxed_in": "vdW-DF-cx", "starting_structure": "a calculated one from the Materials Project", "before_relaxation": {"space_group": "F-43m", "cell": {"a": 6.141}, "sites": [["Cd", "4a", 0, 0, 0], ["Se", "4c", 0.25, 0.25, 0.25]]}}, "notes_on_the_results": {"notes": ["Relaxed CdSe: space group F-43m, 2 atoms in the primitive cell, 28.44 Å³ per atom, 5.59 g/cm³", "Neighbours: Cd has 4 Se at 2.64 Å [CdSe₄ tetrahedron]. Se has 4 Cd at 2.64 Å.", "Formation energy: −0.536 eV per atom, from hcp Cd (space group P6_3/mmc) and trigonal Se (space group P3_121).", "Magnetism: no moments survive from a start with parallel spins.", "Band gap (vdW-DF-cx): 0.47 eV, direct, at Γ."]}, "run_times": {"this_calculation": ["VASP, vdW-DF-cx single point, 3 runs (2 atoms): from 14 s (5×5×5 k-mesh, spin-polarised, light settings) to 17 s (7×7×7 k-mesh) on 16 vCPUs (Intel Xeon), summing to 48 s.", "The learned potential PET-OMat, finite-difference Hessian to precondition DFT's relaxation (2 atoms): 8 s on 4 vCPUs (Intel Xeon).", "VASP, vdW-DF-cx relaxation (2 atoms, 6×6×6 k-mesh, 3 steps): 28 s on 16 vCPUs (Intel Xeon).", "VASP, vdW-DF-cx single point with band energies (2 atoms, 7×7×7 k-mesh, bands at 85 k-points): 18 s on 16 vCPUs (AMD EPYC).", "Together these used 26 vCPU-minutes."]}}